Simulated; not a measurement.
{"material": "amorphous Sb₅₈Te₄₂", "nominal_atomic_percent": {"Sb": 58.0, "Te": 42.0}, "how_its_cells_were_made": "A learned potential (a NEP) cooled 6 melts of about 100 atoms (starting temperature 1200 K) at 2.1 to 6.3 K/ps, under 0.3 GPa, and another, PET-MAD, annealed them. VASP, in r²SCAN+rVV10 without spin, then relaxed each glass's atoms and volume at 0 K. The melts were cooled under a load, which was chosen to bring six trial glasses near their measured densities. So fast a quench leaves more disorder than a real glass has, and the composition may really crystallise or unmix.", "cell": "Number 4 of 6. One cell's values scatter about the glass's.", "atoms_in_the_cell": {"Sb": 58, "Te": 42}, "structure": {"method": "A learned potential's quench, last relaxed in r²SCAN+rVV10 by our DFT code.", "cubic_cell_side_angstrom": 15.09, "positions_angstrom": {"Sb": [[1.39, 7.3, 0.19], [3.48, 7.38, 6.95], [1.96, 0.98, 3.48], [3.54, 3.42, 3.82], [2.63, 14.89, 11.1], [4.27, 12.33, 14.24], [0.44, 9.81, 9.64], [10.42, 3.56, 13.74], [13.06, 14.59, 13.22], [14.03, 3.71, 13.57], [5.08, 0.44, 1.63], [11.98, 2.9, 7.24], [9.02, 8.67, 10.05], [6.86, 10.58, 1.2], [5.85, 14.77, 14.01], [10.09, 11.19, 13.75], [1.94, 7.39, 9.48], [6.68, 13.45, 6.85], [10.61, 5.97, 1.02], [1.94, 13.35, 0.53], [11.32, 12.45, 9.95], [0.25, 11.01, 14.72], [0.82, 15.08, 13.58], [8.31, 13.1, 4.45], [3.75, 8.23, 11.63], [7.42, 3.97, 1.95], [4.7, 3.33, 1.17], [13.47, 11.76, 3.41], [3.07, 0.67, 7.58], [0.51, 5.47, 11.77], [13.84, 3.75, 3.17], [6.59, 5.2, 12.61], [14.71, 1.36, 1.8], [6.49, 3.03, 6.41], [3.13, 9.98, 2.81], [10.14, 7.24, 7.65], [0.63, 10.71, 6.87], [10.74, 4.77, 9.27], [7.05, 12.26, 11.1], [10.55, 14.13, 5.93], [13.13, 1.64, 11.12], [7.25, 7.01, 7.22], [12.08, 7.01, 3.39], [2.83, 12.04, 11.78], [12.43, 7.46, 12.85], [1.21, 2.56, 14.86], [8.78, 11.37, 8.9], [7.42, 8.41, 3.14], [13.02, 8.69, 8.73], [1.02, 6.0, 6.17], [14.52, 14.22, 6.19], [11.54, 9.62, 11.07], [3.78, 4.43, 10.05], [9.61, 1.74, 6.02], [9.39, 12.03, 1.38], [0.06, 8.33, 12.87], [6.08, 2.81, 10.93], [8.88, 14.72, 0.25]], "Te": [[7.69, 4.12, 8.71], [3.14, 5.64, 13.06], [4.66, 14.89, 5.39], [4.67, 7.65, 3.49], [10.97, 3.14, 3.1], [8.31, 0.27, 8.19], [9.28, 5.95, 12.2], [7.0, 9.61, 5.89], [7.63, 10.07, 12.8], [10.33, 2.03, 11.32], [7.66, 6.56, 0.8], [11.27, 1.15, 0.52], [14.45, 8.19, 5.73], [1.33, 13.4, 8.22], [13.42, 5.83, 9.58], [6.91, 5.37, 4.85], [0.91, 12.95, 4.04], [13.08, 12.37, 0.68], [1.66, 5.5, 3.4], [3.83, 3.79, 7.24], [10.64, 9.51, 3.39], [14.12, 12.3, 11.98], [4.07, 1.6, 12.93], [9.77, 10.33, 6.01], [12.25, 14.38, 3.68], [5.06, 14.99, 9.48], [5.24, 12.0, 2.98], [12.56, 0.36, 8.63], [3.26, 10.08, 6.24], [12.49, 11.42, 7.5], [9.82, 13.73, 12.45], [5.84, 6.91, 10.32], [10.83, 5.25, 5.2], [4.75, 10.92, 10.01], [0.49, 1.77, 5.8], [0.05, 9.21, 2.0], [1.39, 2.84, 10.39], [7.75, 2.81, 14.35], [7.71, 0.53, 2.92], [13.7, 5.39, 0.78], [11.3, 8.59, 0.09], [3.52, 9.17, 0.0]]}}, "density": {"method": "The volume that VASP's r²SCAN+rVV10 gave after the learned potential's quench.", "known_error": "It was about 4% under the measured density in 32 chalcogenide glasses and films.", "g_per_cm3": 6.0}, "thermal_conductivity": {"method": "Calculated by the harmonic theory of Allen and Feldman, in r²SCAN+rVV10 without spin, by our plane-wave PAW DFT code. That relaxed the cell's atoms again at its volume, to 0.003 eV/Å, and found its force constants by perturbation theory, at 300 eV and Γ. They were interpolated to 4×4×4 wavevectors. The long-ranged forces of the Born charges are left out in this cell, where the filled and empty levels at that k-point, which may be a defect's, lie within 0.5 eV, and the levels there are smeared by 0.05 eV. A mode's diffusivity sums its couplings to the others by the heat flux, and we gave that sum's delta function a Gaussian's standard deviation of 0.27 meV, which is four spacings of the lower half of the modes. The modes have Bose–Einstein statistics, and the structure is frozen at every temperature. Anharmonicity, the long free paths of sound waves, any electrons' heat and a film's interfaces are left out.", "known_error": "It usually reads low, and it failed its check on changes. For about 35 chalcogenide glasses and films at room temperature, it gave a median of about 0.75 of the measured value, and 0.6 to 1.15 for eight in ten. Most bulk selenides read about 0.7, as did Ge₂Sb₂Te₅, the best-measured film, while one laboratory's films and two Te-rich glasses mostly read high. It followed the changes among bulk Ge–Ga–Se glasses, but among like tellurides it did worse than assuming none. Other temperatures are unchecked, and many such glasses soften or crystallise below 600 K.", "at_300_k_w_per_m_k": 0.181, "along_x_y_and_z_at_300_k_w_per_m_k": [0.172, 0.178, 0.192], "by_temperature_w_per_m_k": {"100 K": 0.17, "150 K": 0.177, "200 K": 0.179, "250 K": 0.18, "300 K": 0.181, "400 K": 0.182, "500 K": 0.182, "600 K": 0.182}}, "notes_on_the_results": {"remarks": ["6 of the 6 melts showed Bragg peaks at first, and ended amorphous only when cooled again, faster."]}, "run_times": ["r²SCAN+rVV10 relaxation, perturbation theory and Allen–Feldman sums in our DFT code (100 atoms): 3,056 s on 16 vCPUs (AMD EPYC)."]}